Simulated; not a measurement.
{"formula": "Sc2Ta", "space_group": "C2/m", "property": "orbital make-up of the electronic states", "method": {"name": "r²SCAN, with Löwdin's projections of the states", "program": "our DFT code", "known_error": "In our tests on 61 crystals, our DFT code and VASP agreed within 0.05 eV on a centre and 1 point on a share nine times in ten, but another choice of orbitals often changes a share by 10 to 60% of itself, and typically moves a centre by 0.1 eV, or by 0.3 for an early metal's d and 0.7 for a metal's p."}, "notes": ["Our DFT code projects the states on free atoms' orbitals, made orthogonal by Löwdin's method, and our own script averages over energy, so counts and shares are approximate.", "A shell's centre is the mean energy of the middle 80% of its filled states, over all its element's atoms, and its marks are the means around their 10% and 90% points. Its count includes its share of the bonds, so a formally empty shell has one too.", "Energies are from the Fermi level, and states are counted down to −17 eV. A shell may have gaps between its marks, so its centre is a mean and needn't be a level. Weight in a distant band can pull a mark far out, and the centre too.", "Densities of states are of both spins, and are converged to about 5%, except beside narrow peaks and in dips. Those at the Fermi level are averaged over about 0.1 eV, so beside a steep edge they take in its tail.", "The rest of the states lies in shells that aren't named, such as most elements' outer s, or in no orbital, as between the atoms. Most metals' empty p shells aren't projected on, so their neighbours' counts and shares take in part of that weight.", "The d shell of Sc is wide enough to take in part of the neighbours' states, so its weight in the filled states and at the Fermi level can be too high.", "These states are calculated without spin–orbit coupling, which would split Ta 5d."], "values": {"filled_shells": {"Sc 3d": {"electrons_per_atom": 1.8, "centre_eV": -1.16, "lower_mark_eV": -2.6, "upper_mark_eV": -0.2}, "Ta 5d": {"electrons_per_atom": 4.2, "centre_eV": -1.47, "lower_mark_eV": -2.8, "upper_mark_eV": -0.4}}, "states_at_the_fermi_level_per_eV_per_atom": 0.81, "mean_states_per_eV_per_atom_in_ranges_from_the_fermi_level": {"−1.5 to 0 eV": 1.17, "−0.3 to 0 eV": 1.0, "0 to 0.3 eV": 0.56, "0 to 1.5 eV": 1.26}, "shares_at_the_fermi_level_percent": {"Sc 3d": 59, "Ta 5d": 26, "the rest": 15}, "states_at_the_fermi_level_per_eV_per_atom_of_its_element": {"Sc 3d": 0.72, "Ta 5d": 0.64}}, "structure": {"cell": {"a": 11.611, "b": 3.066, "c": 8.637, "beta": 121.8}, "sites": [["Sc", "4i", 0.1143, 0, 0.3439], ["Sc", "4i", 0.355, 0, 0.9765], ["Ta", "4i", 0.3816, 0, 0.3372]], "relaxed_in": "r²SCAN", "starting_structure": "a calculated one from the Open Quantum Materials Database"}, "ground_state": {"method": "r²SCAN", "program": "our DFT code", "energy_above_hull_meV_per_atom": 119, "magnetic_order": "none"}, "notes_on_the_results": {"notes": ["Within 1.5 eV of the Fermi level the density of states, per eV and atom and averaged over about 0.1 eV, is highest (1.89) at the upper end of that range. Within 1.5 eV of the Fermi level it is lowest (0.46) at +0.25 eV."]}, "run_times": {"this_property": ["Our DFT code, r²SCAN single point with density of states (6 atoms, 12×12×12 k-mesh, 23×23×23 k-mesh for the density of states): 64 s on 16 vCPUs (AMD EPYC)."]}}